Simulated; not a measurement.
{"formula": "YAgO", "space_group": "Cmce", "property": "orbital make-up of the electronic states", "method": {"name": "r²SCAN, with Löwdin's projections of the states", "program": "our DFT code", "known_error": "In our tests on 61 crystals, our DFT code and VASP agreed within 0.05 eV on a centre and 1 point on a share nine times in ten, but another choice of orbitals often changes a share by 10 to 60% of itself, and typically moves a centre by 0.1 eV, or by 0.3 for an early metal's d and 0.7 for a metal's p."}, "notes": ["Our DFT code projects the states on free atoms' orbitals, made orthogonal by Löwdin's method, and our own script averages over energy, so counts and shares are approximate.", "A shell's centre is the mean energy of the middle 80% of its filled states, over all its element's atoms, and its marks are the means around their 10% and 90% points. Its count includes its share of the bonds, so a formally empty shell has one too.", "What a shell has below the lowest energy that is counted, as in the 2s bands of N, O and F, is left out, so its count can be short.", "Energies are from the Fermi level, and states are counted down to −12 eV. A shell may have gaps between its marks, so its centre is a mean and needn't be a level. Weight in a distant band can pull a mark far out, and the centre too.", "Densities of states are of both spins, and are converged to about 5%, except beside narrow peaks and in dips. Those at the Fermi level are averaged over about 0.1 eV, so beside a steep edge they take in its tail.", "The d shell of Y is wide enough to take in part of the neighbours' states, so its weight in the filled states and at the Fermi level can be too high."], "caution": "Some of these results are doubtful; see the notes after them.", "structure": {"cell": {"a": 14.283, "b": 5.559, "c": 5.555}, "sites": [["Ag", "8f", 0, 0.1759, 0.1758], ["Y", "8d", 0.3245, 0, 0], ["O", "8e", 0.25, 0.2493, 0.25]], "relaxed_in": "r²SCAN", "starting_structure": "a calculated one from the Alexandria database"}, "values": {"filled_shells": {"Ag 4d": {"electrons_per_atom": 9.8, "centre_eV": -5.01, "lower_mark_eV": -5.9, "upper_mark_eV": -4.1}, "Y 4d": {"electrons_per_atom": 1.4, "centre_eV": -4.98, "lower_mark_eV": -6.5, "upper_mark_eV": -0.8}, "O 2p": {"electrons_per_atom": 4.9, "centre_eV": -5.52, "lower_mark_eV": -6.5, "upper_mark_eV": -4.3}}, "states_at_the_fermi_level_per_eV_per_atom": 0.35, "mean_states_per_eV_per_atom_in_ranges_from_the_fermi_level": {"−1.5 to 0 eV": 0.18, "−0.3 to 0 eV": 0.27, "0 to 0.3 eV": 0.5, "0 to 1.5 eV": 0.26}, "shares_at_the_fermi_level_percent": {"Y 4d": 37, "O 2p": 5, "Ag 4d": 4, "the rest": 54}, "states_at_the_fermi_level_per_eV_per_atom_of_its_element": {"Ag 4d": 0.045, "Y 4d": 0.38, "O 2p": 0.055}}, "ground_state": {"method": "r²SCAN", "program": "our DFT code", "energy_above_hull_meV_per_atom": 60, "magnetic_order": "none"}, "notes_on_the_results": {"notes": ["Within 1.5 eV of the Fermi level the density of states, per eV and atom and averaged over about 0.1 eV, is highest (0.56) at +0.20 eV. It stays above half of that from −0.13 to +0.58 eV. Within 1.5 eV of the Fermi level it is lowest (0.068) at +1.05 eV.", "The rest of the states lies in shells that aren't named, such as most elements' outer s, or in no orbital, as between the atoms. At the Fermi level it is so large that the named shells are a poor description. Most metals' empty p shells aren't projected on, so their neighbours' counts and shares take in part of that weight."]}, "run_times": {"this_property": ["Our DFT code, r²SCAN single point with density of states (12 atoms, 7×7×7 k-mesh, 2,028-point k-mesh for the density of states): 39 s on 16 vCPUs (AMD EPYC)."]}}